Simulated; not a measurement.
{"formula": "CaHf4N5", "space_group": "R-3m", "property": "electric field gradients and quadrupole couplings", "method": {"name": "r²SCAN", "program": "dft", "known_error": "In our tests on 74 crystals, 83 quadrupole couplings of various elements lay typically 10% from the measured ones, and within 25% four times in five, though small ones can be far off."}, "notes": ["Spin–orbit coupling is left out, which can move the gradients at and beside Hf. In our tests it moved some heavy elements' by next to nothing, and Bi's in Bi₂Se₃ by over half."], "caution": "Some of these results are doubtful; see the notes after them.", "structure": {"cell": {"a": 3.229, "c": 40.2}, "sites": [["Ca", "3a", 0, 0, 0], ["Hf", "6c", 0, 0, 0.1987], ["Hf", "6c", 0, 0, 0.4023], ["N", "3b", 0, 0, 0.5], ["N", "6c", 0, 0, 0.1019], ["N", "6c", 0, 0, 0.2934]], "relaxed_in": "r²SCAN", "starting_structure": "a calculated one, made by putting other elements into a structure from the Materials Project or the Crystallography Open Database and relaxing it with the learned potential PET-OMat"}, "values": {"sites": null}, "ground_state": {"method": "r²SCAN", "program": "dft", "energy_above_hull_meV_per_atom": 18, "magnetic_order": "none"}, "notes_on_the_results": {"notes": ["The gradients are for atoms at rest. Vzz is the tensor's principal value of largest size, in 10²¹ V/m², and η its asymmetry. C_Q is the size of eQVzz/h, for ¹⁴N, which has spin 1 and Q = +20.44 mb (Stone, IAEA, INDC(NDS)-0833, 2021). A site's number counts its element's sites in the structure's order. None is given as a value, since a gradient at N didn't settle.", "The gradient at N1 didn't settle, since its Vzz of about −0.08 changes by 0.06 on a coarser mesh of k-points.", "At N2, Vzz = −0.44 along c and η = 0, so ¹⁴N has C_Q = 0.215 MHz and its highest NQR line at 0.161 MHz.", "At N3, Vzz = +0.26 along c and η = 0, so ¹⁴N has C_Q = 0.129 MHz and its highest NQR line at 0.097 MHz.", "By Löwdin's projections, N2's p orbital along the axis of Vzz holds 1.43 electrons, and the two across it 1.42 each on average; N3's p orbital along the axis of Vzz holds 1.43 electrons, and the two across it 1.43 each on average. These counts move charge from anions to cations, so they compare only between sites with like neighbours, and to about 0.03 electron. In our tests an imbalance of under 0.2 electron followed the gradient poorly.", "Vzz at other sites: Ca −2.73, Hf1 +0.35, Hf2 +4.26.", "At another element's site that isn't called unsure, a coarser mesh of k-points may change the gradient by up to a quarter, or by 0.04 × 10²¹ V/m² where it is small."]}, "run_times": {"this_property": ["r²SCAN single point with electric field gradients, 2 runs (10 atoms): 11 s (1,600 k-points) and 18 s (3,125 k-points) on 16 vCPUs (AMD EPYC).", "r²SCAN single point (10 atoms, 675 k-points): 26 s on 4 vCPUs (AMD EPYC).", "Together these used 9.5 vCPU-minutes."]}}